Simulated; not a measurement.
{"series": "Films of Ta (bcc) with diffuse faces", "what_changes": "the face and the current's direction", "about": "These values are gathered from the members' own records, and the series may have further members that aren't given here. A pair of members is compared in the methods that have both. The methods disagree on it if two put it in opposite orders, each by more than any stated margin, and it's otherwise too close to tell if one is within that margin. Signs are counted likewise. A percentage is null where the mean size is within the margin. Agreement between methods doesn't show that they're right.", "quantities": [{"quantity": "the resistivity at 10 nm and 295 K, in µΩ cm", "methods_and_checks": ["Plane-wave PAW DFT, on perfect crystals, each at its functional's own 0 K lattice. Each film or square line is a flawless single crystal at 295 K, with the bulk's bands, and with walls that are assumed to scatter every electron diffusely. Grain boundaries, liners, surface states and confinement are left out, so the narrowest widths only show that model's limit. It's solved in the relaxation-time approximation, in which each state takes the transport time of the nearest patch of the Fermi surface in the bulk's full Boltzmann solution for scattering by phonons. A mean is over 192 evenly spread orientations, as for long grains in series. This model passed its lab check on elemental metals' films. With diffuse faces the main method differed from 16 measured rises in resistivity of thin single-crystal films, of 6 elemental metals and nearly all from one laboratory, by 39% on average (12 too low), where our limit for passing is 50%, and gave about half of the one magnet's. It differed from 12 less certain values by a factor of 1.5 on average. An earlier study of this model missed a stricter limit on more films. Lines are unchecked. No compound has a firm check. The indices count a conventional cell whose a, b and c are 3.30, 3.30 and 3.30 Å."], "members": [{"member": "(001), with the current along [100]", "r²SCAN": 16.1, "PBEsol": 14.3, "RPBE": 16.2, "r²SCAN with spin–orbit coupling": 16.7}, {"member": "(001), with the current at right angles to [100]", "r²SCAN": 16.1, "PBEsol": 14.3, "RPBE": 16.2, "r²SCAN with spin–orbit coupling": 16.7}, {"member": "(110), with the current along [1-11]", "r²SCAN": 15.8, "PBEsol": 13.9, "RPBE": 15.9, "r²SCAN with spin–orbit coupling": 16.3}, {"member": "(110), with the current at right angles to [1-11]", "r²SCAN": 15.9, "PBEsol": 14.0, "RPBE": 16.0, "r²SCAN with spin–orbit coupling": 16.5}, {"member": "(111), with the current along [10-1]", "r²SCAN": 15.8, "PBEsol": 14.0, "RPBE": 15.9, "r²SCAN with spin–orbit coupling": 16.4}, {"member": "(111), with the current at right angles to [10-1]", "r²SCAN": 15.8, "PBEsol": 14.0, "RPBE": 15.9, "r²SCAN with spin–orbit coupling": 16.4}], "agreement": {"margin": 0.2, "all methods": {"on_each_member's_sign": {"agree": 6, "disagree": 0}, "on_each_pair's_order": {"agree": 6, "disagree": 0, "too_close_to_tell": 9}}, "PBEsol against r²SCAN": {"on_each_member's_sign": {"agree": 6, "disagree": 0}, "on_each_pair's_order": {"agree": 6, "disagree": 0, "too_close_to_tell": 9}, "mean_difference": -1.83, "mean_absolute_difference_as_percent_of_the_mean_size": 11.5, "mean_absolute_difference_in_changes_between_members_as_percent_of_their_mean_size": null}, "RPBE against r²SCAN": {"on_each_member's_sign": {"agree": 6, "disagree": 0}, "on_each_pair's_order": {"agree": 6, "disagree": 0, "too_close_to_tell": 9}, "mean_difference": 0.1, "mean_absolute_difference_as_percent_of_the_mean_size": 0.6, "mean_absolute_difference_in_changes_between_members_as_percent_of_their_mean_size": null}, "r²SCAN with spin–orbit coupling against r²SCAN": {"on_each_member's_sign": {"agree": 6, "disagree": 0}, "on_each_pair's_order": {"agree": 6, "disagree": 0, "too_close_to_tell": 9}, "mean_difference": 0.583, "mean_absolute_difference_as_percent_of_the_mean_size": 3.7, "mean_absolute_difference_in_changes_between_members_as_percent_of_their_mean_size": null}}}]}